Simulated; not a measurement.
{"formula": "Ca2Sc3Pt4", "space_group": "P2_1/c", "property": "Bader charges", "method": {"name": "r²SCAN, with Bader's analysis of the density", "program": "our DFT code", "known_error": "In our tests on over 100 crystals, our DFT code's and VASP's mean charges of an element differed by 0.01 e in the median, and by about 0.3 e at most, in perchlorates, where our DFT code's match a calculation with all the electrons."}, "notes": ["A Bader charge is not an oxidation state: in a salt it's usually smaller, and in an alloy it also counts how the atoms share the space.", "Our own script averages the atoms' charges, and gives any maximum of the density on a bond between two like atoms of a non-metal or metalloid to those atoms.", "Electrons between the atoms, as in an electride, count as an atom's unless the density has a maximum there.", "The values leave out spin–orbit coupling."], "values": {"mean_charges_e": {"Ca": 1.39, "Sc": 1.61, "Pt": -1.9}, "mean_basin_volumes_Å3": {"Ca": 13.6, "Sc": 11.1, "Pt": 31.7}}, "structure": {"cell": {"a": 7.388, "b": 7.375, "c": 7.354, "beta": 110.92}, "sites": [["Ca", "4e", 0.3098, 0.1722, 0.4354], ["Sc", "2a", 0, 0, 0], ["Sc", "4e", 0.2515, 0.6648, 0.2507], ["Pt", "4e", 0.0069, 0.6363, 0.8693], ["Pt", "4e", 0.4052, 0.5473, 0.6313]], "relaxed_in": "r²SCAN", "starting_structure": "a calculated one from the Alexandria database"}, "ground_state": {"method": "r²SCAN", "program": "our DFT code", "energy_above_hull_meV_per_atom": 0, "magnetic_order": "none"}, "run_times": {"this_property": ["Our DFT code, r²SCAN single point with Bader charges (18 atoms, 240 k-points): 43 s on 16 vCPUs (Intel Xeon)."]}}